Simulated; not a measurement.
{"formula": "La4Ir2Se", "space_group": "R-3m", "property": "Mössbauer parameters", "of": {"nucleus": "193Ir"}, "method": {"name": "r²SCAN+rVV10", "program": "dft", "known_error": "These runs use's own PAW data, which differ from the ground state's."}, "notes": ["Spin–orbit coupling is left out, which can move the gradients at and beside Ir. In our tests it moved some heavy elements' by next to nothing, and Bi's in Bi₂Se₃ by over half."], "structure": {"cell": {"a": 4.21, "c": 40.967}, "sites": [["La", "6c", 0, 0, 0.1246], ["La", "6c", 0, 0, 0.2846], ["Ir", "6c", 0, 0, 0.4228], ["Se", "3a", 0, 0, 0]], "relaxed_in": "r²SCAN+rVV10", "starting_structure": "a calculated one from the Alexandria database"}, "values": {"sites": {"Ir": {"isomer_shift_mm_per_s": 3.76, "quadrupole_splitting_mm_per_s": -0.61, "Vzz_1e21_V_per_m2": -3.95, "asymmetry": 0, "Vzz_axis": "along c"}}}, "ground_state": {"method": "r²SCAN+rVV10", "program": "dft", "energy_above_hull_meV_per_atom": 27, "magnetic_order": "none"}, "notes_on_the_results": {"notes": ["The parameters are for atoms at rest. Velocities are for the γ ray of 73 keV. The splitting has the sign of eQVzz, for the ground level's tabulated quadrupole moment Q of +751 mb (Stone, IAEA, INDC(NDS)-0833, 2021).", "By Löwdin's projections in the DFT code, Ir's d orbitals hold 8.16 electrons, and dxy + dx²−y² − (dxz + dyz)/2 − dz² is −0.02, with z along the axis of Vzz. These counts move charge from anions to cations, so they compare only between sites with like neighbours, and to about 0.03 electron. A positive imbalance makes Vzz more positive, but uneven p orbitals, which aren't counted, often outweigh it.", "The isomer shift is against Ir metal, from the density at the nucleus by a straight line that is fitted to the measured shifts of 7 sites. So few sites make the known error itself unsure, and five of them are complex ions, which we calculated in salts of our own choice."]}, "run_times": {"this_property": ["r²SCAN+rVV10 single point with electric field gradients (7 atoms, 2,000 k-points): 2.8 min on 4 vCPUs (Intel Xeon).", "r²SCAN+rVV10 single point with electric field gradients on a coarser k-mesh as a check (7 atoms, 1,024 k-points): 63 s on 4 vCPUs (Intel Xeon).", "r²SCAN+rVV10 single point (7 atoms, 432 k-points): 27 s on 4 vCPUs (AMD EPYC).", "Together these used 17 vCPU-minutes."]}}